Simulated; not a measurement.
{"formula": "ScPd2In4", "space_group": "P4/mmm", "property": "surface energy and work function", "of": {"face": "(1 0 0)", "termination": "half a plane of PdIn2, with ScPdIn2 at 2.27 Å beneath it as cut"}, "method": {"name": "r²SCAN on a slab", "program": "dft", "known_error": "In our r²SCAN tests, work functions were 0.2 eV too low on average and up to 0.7 (37 faces of 16 crystals), and five elements' mean surface energies within 21% of measurement; compounds' are untested."}, "notes": ["The surface stress is rough: in our test on one face of a metal, it went from 0.8 to 1.9 N/m with the mesh and the thickness.", "The cut leaves half of one plane on each side, and a face that ends in a whole plane can have very different values.", "The cut breaks 15.9 In–In (3.12 to 3.22 Å), 12.7 Pd–In (2.76 to 2.96 Å), 6.4 Sc–In (2.96 Å) and 6.4 Sc–Pd (3.22 Å) bonds per nm², for the two new faces together.", "The slab is bare and stoichiometric. A learned potential (PET-OMat) chose its cut and starting positions, from which r²SCAN relaxed it. A reconstruction may have been missed, and no other thickness was tried."], "values": {"surface_energy_J_per_m2": 1.04, "work_function_eV": 4.01, "tensile_surface_stress_averaged_over_directions_N_per_m": 1.0, "outer_atoms_move_out_from_slab_middle_A": {"Pd": -0.55, "In": 0.0}}, "structure": {"cell": {"a": 4.548, "c": 6.911}, "sites": [["Sc", "1a", 0, 0, 0], ["Pd", "1b", 0, 0, 0.5], ["Pd", "1c", 0.5, 0.5, 0], ["In", "4i", 0, 0.5, 0.2746]], "relaxed_in": "r²SCAN", "starting_structure": "a calculated one from the Alexandria database", "slab": {"atoms": 42, "thickness_A": 13.6, "surface_cell": {"a": 4.55, "b": 13.82, "gamma": 90.0}}}, "ground_state": {"method": "r²SCAN", "program": "dft", "energy_above_hull_meV_per_atom": 19, "magnetic_order": "none"}, "notes_on_the_results": {"notes": ["Another cut of this face gives 0.96 J/m², as the mean of its two sides."]}, "run_times": {"this_property": ["The learned potential PET-OMat, first guess at the structure, which DFT may not use (7 atoms): 14 s on 4 vCPUs (AMD EPYC).", "The learned potential PET-OMat, screening and relaxations of candidate slabs, 4 runs (at most 112 atoms): from 43 s (1 face) to 3.9 min (13 faces) on 16 vCPUs, summing to 7.5 min.", "r²SCAN relaxation in a fixed cell, 5 runs (cell with vacuum): from 20 s (28 atoms, 36 k-points, 5 steps) to 2.4 min (56 atoms, 24 k-points, 7 steps) on 16 vCPUs, summing to 6.3 min.", "r²SCAN single point, 6 runs: from 24 s (21 atoms, 96 k-points, cell with vacuum) to 3.4 min (56 atoms, 48 k-points, cell with vacuum) on 16 vCPUs, summing to 7.8 min.", "r²SCAN single point, 4 runs: from 19 s (14 atoms, 810 k-points) to 2.3 min (14 atoms, 720 k-points) on 4 vCPUs, summing to 4.4 min.", "Together these used 6.1 vCPU-hours.", "These runs were for 5 cuts of its faces together."]}}